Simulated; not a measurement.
{"formula": "C5H5N5O", "space_group": "P2_1/c", "property": "relaxed structure and formation energy", "method": {"name": "r²SCAN+rVV10", "program": "dft", "known_error": "On molecular and organic crystals with hydrogen in our tests, none with a Hubbard U, it put 14 formation energies 0.1 eV per atom below their measured enthalpies, and made volumes 5% too small, on average. Its competing phases and elements may have used any of our builds. Put on one zero, their energies agreed within 0.13 meV per atom in nine of ten, but about one magnetic run in fifty ended in another state."}, "notes": ["The hull is built from a list of measured and predicted phases of these elements, in the same method. Most of those were relaxed by a learned potential and then loosely by DFT, which in a few left the potential's cell as it was.", "The formation energy leaves out zero-point energy, which matters with so much hydrogen, and in our tests those of compounds rich in N–H bonds lay 0.06 to 0.19 eV per atom below their measured enthalpies.", "The cohesive energy is relative to free atoms, and not to free molecules.", "An organic compound can lie far above the hull and still keep, since its bonds change only over high barriers.", "The groups are judged by their atoms' distances, and leave out bonds to metals.", "A label such as C1 counts that element's sites, in the structure's order.", "The formation energy is relative to graphite, H₂ molecules, O₂ molecules and N₂ molecules.", "Our list of phases has no other structure of this formula, so none was compared.", "In a crystal of molecules, the gap in r²SCAN+rVV10 was typically 35 to 45% narrower than by G₀W₀ in our tests."], "values": {"formation_energy_eV_per_atom": -0.253, "energy_above_hull_meV_per_atom": 75, "cohesive_energy_eV_per_atom": 5.07, "band_gap_eV": 3.15, "gap_is_direct": true, "least_direct_gap_eV": 3.15, "density_g_per_cm3": 1.85, "volume_Å3_per_atom": 8.5, "magnetic_order": "none", "covalent_groups_of_non_metals_per_formula_unit": {"C5H5N5O": 1}, "dimensions_of_bonding": 0, "is_polar": false, "nearest_neighbours_Å": {"H–N": 1.02, "C–H": 1.08, "C–O": 1.25, "C–N": 1.33}, "neighbours": {"C1": "3 N (1 at 1.33, 1 at 1.34 and 1 at 1.37 Å)", "C2": "2 N at 1.35 and 1.37 Å and 1 C at 1.39 Å", "C3": "1 O at 1.25 Å, 1 N at 1.39 Å and 1 C at 1.41 Å", "C4": "1 N at 1.37 Å and 2 C at 1.39 and 1.41 Å", "C5": "1 H at 1.08 Å and 2 N at 1.33 and 1.34 Å (N–C–N 114°)", "H1 and H2": "1 N at 1.02 to 1.05 Å, facing 1 N at 1.82 to 1.97 Å (N–H···N 173 to 177°)", "H3": "1 N at 1.02 Å, facing 1 O at 1.87 Å (N–H···O 179°)", "H4": "1 C at 1.08 Å", "H5": "1 N at 1.03 Å, facing 1 O at 1.73 Å (N–H···O 163°)", "O": "1 C at 1.25 Å", "N1": "2 H at 1.02 Å (119° apart) and 1 C at 1.34 Å", "N2 and N4": "2 C at 1.33 to 1.37 Å (104 to 115° apart)", "N3 and N5": "1 H at 1.03 to 1.05 Å and 2 C at 1.34 to 1.39 Å (C–N–C 106 to 125°)"}, "lowest_mixture_of_other_formulas": [{"formula": "NH4CH2O2N", "space_group": "Ibam", "share_of_atoms": 0.344, "formation_energy_eV_per_atom": -0.731, "structure_is_from": "the Materials Project"}, {"formula": "C3H6N6", "space_group": "P2_1/c", "share_of_atoms": 0.312, "formation_energy_eV_per_atom": -0.23}, {"formula": "C", "share_of_atoms": 0.219}, {"formula": "N2", "space_group": "P4_2/mnm", "share_of_atoms": 0.125, "formation_energy_eV_per_atom": -0.047, "structure_is_from": "the Materials Project"}], "energy_above_that_mixture_meV_per_atom": 75}, "measured": ["Measured at 120 K: a = 3.553 Å, b = 9.693 Å, c = 16.345 Å and β = 95.75° (Guille and Clegg, Acta Crystallographica C, 2006; COD 2015488). The relaxed volume is 2.9% smaller. In the measured cell, the relaxed fractional coordinates put every atom but H within 0.08 Å of its measured place, and every H within 0.21 Å. A measured place of H is often rough, above all where it was found with X-rays, which hardly see H and put it too near the atom that it is bonded to.", "Measured: volume 8.75 Å³/atom (120 K, diffraction).", "Measured: volume 9.55 Å³/atom (293 K, diffraction)."], "structure": {"cell": {"a": 3.489, "b": 9.656, "c": 16.269, "beta": 97.06}, "sites": [["C", "4e", 0.0621, 0.1658, 0.2521], ["C", "4e", 0.2101, 0.2168, 0.6406], ["C", "4e", 0.251, 0.0316, 0.1361], ["C", "4e", 0.2881, 0.1618, 0.0993], ["C", "4e", 0.3604, 0.1585, 0.5223], ["H", "4e", 0.07, 0.5501, 0.7423], ["H", "4e", 0.1175, 0.5668, 0.1466], ["H", "4e", 0.1389, 0.7488, 0.1483], ["H", "4e", 0.4201, 0.0996, 0.4688], ["H", "4e", 0.4717, 0.1425, 0.9769], ["O", "4e", 0.3087, 0.5849, 0.6065], ["N", "4e", 0.0458, 0.6587, 0.172], ["N", "4e", 0.1, 0.2115, 0.7171], ["N", "4e", 0.1343, 0.0431, 0.2142], ["N", "4e", 0.2578, 0.1046, 0.5917], ["N", "4e", 0.3826, 0.2027, 0.0234]], "relaxed_in": "r²SCAN+rVV10", "before_relaxation": {"source": "a measured one from the Crystallography Open Database", "space_group": "P2_1/c", "cell": {"a": 3.553, "b": 9.693, "c": 16.345, "beta": 95.75}, "sites": [["C", "4e", 0.0459, 0.1664, 0.2502], ["C", "4e", 0.1986, 0.217, 0.6389], ["C", "4e", 0.2439, 0.0331, 0.1352], ["C", "4e", 0.2791, 0.1636, 0.0983], ["C", "4e", 0.3533, 0.1591, 0.5218], ["H", "4e", 0.096, 0.541, 0.735], ["H", "4e", 0.107, 0.581, 0.155], ["H", "4e", 0.149, 0.734, 0.152], ["H", "4e", 0.392, 0.101, 0.475], ["H", "4e", 0.46, 0.148, 0.976], ["O", "4e", 0.3057, 0.583, 0.6063], ["N", "4e", 0.0651, 0.659, 0.1746], ["N", "4e", 0.0823, 0.2109, 0.7154], ["N", "4e", 0.1226, 0.0442, 0.213], ["N", "4e", 0.2437, 0.1051, 0.5902], ["N", "4e", 0.3796, 0.2027, 0.0228]]}}, "notes_on_the_results": {"notes": ["DFT reaches this structure both by itself and after a learned potential has taken the relaxation's first steps. No distortion of lower symmetry was looked for, except any that an order of spins or orbitals brings, so the crystal may be unstable against one.", "The strongest bonds, judged by their lengths, form separate C₅H₅ON₅ groups, and the shortest contact between those is H–O at 1.73 Å. Between atoms other than H it is O–N at 2.73 Å.", "No moments survive from a start with parallel spins.", "The band gap is direct, at the zone-boundary point k = (0.5, 0, 0). Here k is in the reciprocal axes of the conventional cell."]}, "run_times": {"relaxation_and_ground_state": ["The learned potential PET-MAD, first guess at the structure, which DFT may not use (64 atoms): 40 s on 4 vCPUs (AMD EPYC).", "r²SCAN+rVV10 single point, 2 runs (64 atoms, 20 k-points, spin-polarised): 19 to 25 s each on 16 vCPUs (Intel Xeon).", "r²SCAN+rVV10 relaxation, 5 runs (64 atoms): from 11 s (72 k-points, 2 steps) to 67 s (20 k-points, 14 steps) on 16 vCPUs, summing to 2.7 min.", "r²SCAN+rVV10 single point with band energies, 2 runs (64 atoms, 20 k-points): 16 s (bands at 5 k-points) and 18 s (bands at 53 k-points) on 16 vCPUs (Intel Xeon).", "Together these used 66 vCPU-minutes."]}}